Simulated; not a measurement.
{"formula": "Cs2TiSe4", "space_group": "C2/m", "property": "effective masses", "method": {"name": "r²SCAN+rVV10 without spin–orbit coupling or phonons, as the bare bands' conductivity masses, averaged over each edge's carriers at 300 K", "program": "The DFT code and BoltzTraP2 26.3.1"}, "notes": ["A carrier's mass is the harmonic mean over directions.", "The distance to the next band is the least at one k-point, among the states within 0.1 eV of the edge.", "Coordinates of k are in the reciprocal axes of the conventional cell.", "The remaining notes are on the crystal's structure and ground state.", "The gap in r²SCAN+rVV10 is typically 20 to 30% too narrow, by our tests."], "caution": "Some of these results are doubtful; see the notes after them.", "structure": {"cell": {"a": 15.093, "b": 7.721, "c": 10.198, "beta": 121.68}, "sites": [["Cs", "4i", 0.0889, 0, 0.347], ["Cs", "4i", 0.341, 0, 0.2196], ["Ti", "4i", 0.3536, 0, 0.8111], ["Se", "4i", 0.1852, 0, 0.7594], ["Se", "4i", 0.3738, 0, 0.5995], ["Se", "8j", 0.0861, 0.2415, 0.0231]], "relaxed_in": "r²SCAN+rVV10", "starting_structure": "a calculated one from the Open Quantum Materials Database"}, "values": {"electron_mass_mₑ": 5.6, "electron_masses_by_direction_mₑ": {"at 6° from the normal to the bc plane": 3.0, "at 6° from c": 8.0, "along b": 13}, "electron_density_of_states_mass_mₑ": 7.9, "effective_density_of_conduction_states_at_300_K_per_cm3": 5.5e+20, "conduction_bottom_at": "near k = (0, 0.44, 0.5)", "distance_to_the_next_conduction_band_eV": 0.0, "hole_mass_mₑ": 2.4, "hole_masses_by_direction_mₑ": {"along b": 1.0, "at 8° from the normal to the ab plane": 4.0, "at 8° from a": 42}, "hole_density_of_states_mass_mₑ": 3.9, "effective_density_of_valence_states_at_300_K_per_cm3": 1.9e+20, "valence_top_at": "zone-boundary point k = (1, 0, 0)", "distance_to_the_next_valence_band_eV": 0.07}, "ground_state": {"method": "r²SCAN+rVV10", "program": "dft", "energy_above_hull_meV_per_atom": 39, "magnetic_order": "none"}, "notes_on_the_results": {"notes": ["HSE06 puts the conduction bottom at zone-boundary point k = (0, 0, 0.5), so the electrons' masses may differ from these."], "on_the_method": {"known_error": "We have no test on bands as narrow as its electrons', whose masses depend strongly on the functional, and whose real carriers often hop as small polarons, while in our tests the holes' masses of nine semiconductors were 13% off HSE06's."}}, "run_times": {"this_property": ["r²SCAN+rVV10 single point with band energies, 5 runs (14 atoms, 24 k-points): from 11 s (bands at 35 k-points) to 55 s (bands at 261 k-points) on 16 vCPUs, summing to 2.9 min.", "r²SCAN+rVV10 single point with band energies (14 atoms, 24 k-points, bands at 2 k-points): 19 s on 4 vCPUs (Intel Xeon).", "BoltzTraP2, band interpolation and Boltzmann transport (14 atoms, 7 bands, 500 irreducible k-points): 5 s on 4 vCPUs (AMD EPYC).", "Together these used 48 vCPU-minutes."]}}